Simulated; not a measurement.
{"formula": "RbBiCrCl6", "space_group": "C2", "property": "refractive index and optical absorption", "method": {"name": "r²SCAN+U+rVV10 by independent particles, moved to HSE06's gap, without excitons, local fields, phonons or spin–orbit coupling", "program": "dft", "known_error": "We have no test on magnets, and in our tests on 54 other crystals with direct gaps over 1.2 eV, it missed the refractive index measured below the gap by 3% on average."}, "notes": ["In a magnet one shift for all transitions is crude, and those within an ion's own shell, which colour many such crystals, are missing. If p, d or f levels of Bi form a band edge, spin–orbit coupling mixes them, which can brighten a weak or forbidden transition, though not one that parity forbids, and can shrink the spread between polarisations.", "Spin–orbit coupling, which is left out, narrows the band gap by an estimated 0.21 eV, and may move the onsets by as much.", "The onsets share the error of HSE06's gap. In our tests on 44 magnetic insulators of 3d metals, HSE06 missed the measured gap, mostly an edge of absorption, by 0.7 eV on average, and was usually too wide.", "Coordinates of k are in the reciprocal axes of the conventional cell.", "The remaining notes are on the crystal's structure and ground state.", "In our tests on five chlorides and bromides, the gap in r²SCAN with a U was up to 1.5 eV too narrow.", "With spin–orbit coupling a gap in r²SCAN+U+rVV10 is usually too narrow, so it needn't be nearer the real one than the gap without.", "r²SCAN+U+rVV10 can choose the wrong magnetic order, or give one to a crystal that really has none."], "caution": "The crystal's structure or ground state is in some doubt; see the notes after the results.", "structure": {"cell": {"a": 6.974, "b": 11.622, "c": 6.962, "beta": 92.7}, "sites": [["Rb", "2a", 0, 0, 0], ["Bi", "2b", 0, 0.3382, 0.5], ["Cr", "2b", 0, 0.6759, 0.5], ["Cl", "4c", 0.1258, 0.5294, 0.7141], ["Cl", "4c", 0.169, 0.8205, 0.6951], ["Cl", "4c", 0.1878, 0.1971, 0.738]], "relaxed_in": "r²SCAN+U+rVV10 (U = 1 eV on Cr)", "starting_structure": "a calculated one from the Alexandria database"}, "values": {"refractive_index_at_long_wavelengths": 1.76, "electronic_permittivity": 3.1, "refractive_index_at_589_nm": 1.8, "refractive_index_at_589_nm_by_polarisation": {"at 17° from c": 1.76, "along b": 1.81, "at 20° from a": 1.82}, "birefringence_at_long_wavelengths": 0.05, "birefringence_at_589_nm": 0.058, "abbe_number": 29, "onset_of_direct_absorption_at_1_per_μm_eV": 3.27, "onset_above_band_gap_eV": 0.1, "onset_of_direct_absorption_at_10_per_μm_eV": 5.76, "direct_absorption_at_589_nm_per_μm": 0, "efficiency_of_an_ideal_solar_cell_0.5_μm_thick_by_direct_absorption_percent": 0.9}, "ground_state": {"method": "r²SCAN+U+rVV10", "program": "dft", "energy_above_hull_meV_per_atom": 51, "magnetic_order": "ferromagnetic", "kind_of_order_is_decided_in_this_method": false}, "notes_on_the_results": {"notes": ["Every transition is moved up by 1.58 eV, which makes the least direct gap 3.20 eV, as in HSE06. The band gap in HSE06 is 3.18 eV, and without phonons nothing is absorbed between the two.", "The transition across r²SCAN+U+rVV10's least direct gap, at the zone-boundary point k = (0, 1, 0.5), is weak: its Kane energy 2|p|²/m is 0.03 eV, as a mean over polarisations. The first transition at that point whose mean Kane energy is 1 eV or more lies 2.94 eV higher.", "Some polarisation reaches 1 per μm at 3.21 eV, and each has done so by 5.26 eV. But they don't all reach it at once until 5.41 eV.", "Up to 10 eV, the mean ε₂, smoothed by 0.1 eV, has peaks of 0.38 at 4.4 eV, 0.55 at 5.4 eV and 5.9 at 7.5 eV.", "Sunlight (AM1.5G) offers 1.1 mA/cm² above the band gap of 3.18 eV, of which a film 500 nm thick on a mirror, with no reflection at its front, absorbs 0.3. With only the radiative loss of a perfect absorber with that gap, a film's efficiency would be 0.9%.", "The remaining notes are on the crystal's structure and ground state.", "The magnetic order is undecided, since the lowest states are too close to rank with confidence.", "The gap depends on the order: in r²SCAN+U+rVV10 and on the same k-points, another state, with opposed spins and no net moment, has a gap that is 0.11 eV wider."]}, "run_times": {"this_property": ["HSE06 single point with band energies (9 atoms, 3×3×3 k-mesh, bands at 5 k-points, spin-polarised): 26 s on 16 vCPUs (Intel Xeon).", "r²SCAN+U+rVV10 single point with independent-particle optics (9 atoms, 180 k-points, 97 bands, k·p interpolation between the k-points, spin-polarised): 1.7 min on 16 vCPUs (Intel Xeon).", "r²SCAN+U+rVV10 single point with independent-particle optics (9 atoms, 180 k-points, 1 k-point for the optics, 23 empty bands, spin-polarised): 59 s on 16 vCPUs (Intel Xeon).", "Together these used 50 vCPU-minutes."]}}